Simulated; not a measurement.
{"formula": "BaAgP", "space_group": "I4_1md", "property": "effective masses", "method": {"name": "r²SCAN+rVV10 without spin–orbit coupling or phonons, as the bare bands' conductivity masses, averaged over each edge's carriers at 300 K", "program": "The DFT code and BoltzTraP2 26.3.1"}, "notes": ["A carrier's mass is the harmonic mean over directions.", "The distance to the next band is the least at one k-point, among the states within 0.1 eV of the edge.", "Coordinates of k are in the reciprocal axes of the conventional cell."], "caution": "Some of these results are doubtful; see the notes after them.", "values": {"electron_mass_mₑ": 0.13, "electron_masses_by_direction_mₑ": {"in the ab plane": 0.14, "along c": 0.12}, "electron_density_of_states_mass_mₑ": 0.12, "effective_density_of_conduction_states_at_300_K_per_cm3": 1e+18, "conduction_bottom_at": "Γ", "distance_to_the_next_conduction_band_eV": 1.17, "hole_mass_mₑ": 0.46, "hole_masses_by_direction_mₑ": {"in the ab plane": 1.5, "along c": 0.19}, "hole_density_of_states_mass_mₑ": 2.6, "effective_density_of_valence_states_at_300_K_per_cm3": 1e+20, "valence_top_at": "near k = (0.1, 0, 0)", "distance_to_the_next_valence_band_eV": 0.28}, "structure": {"cell": {"a": 4.468, "c": 15.429}, "sites": [["Ba", "4a", 0, 0, 0], ["Ag", "4a", 0, 0, 0.4154], ["P", "4a", 0, 0, 0.5829]], "relaxed_in": "r²SCAN+rVV10", "starting_structure": "a calculated one from the Alexandria database"}, "ground_state": {"method": "r²SCAN+rVV10", "program": "dft", "energy_above_hull_meV_per_atom": 36, "magnetic_order": "none"}, "notes_on_the_results": {"notes": ["The valence band comes within 0.02 eV of its top at Γ too.", "The gap of these bands, 0.44 eV, is well under HSE06's with spin–orbit coupling, 0.84, so a light band's mass is probably too light.", "The remaining notes are on the crystal's structure and ground state.", "The crystal lies 36 meV per atom above another structure of this formula, a measured one (COD 7209317) in space group P6_3/mmc.", "In r²SCAN+rVV10, a gap as narrow as this crystal's is often half the real one, or less."], "on_the_method": {"known_error": "These bands' gap is far from HSE06's, which our tests don't cover, and a light band's mass can then be off by a factor of two or more."}}, "run_times": {"this_property": ["r²SCAN+rVV10 single point with band energies, 2 runs (6 atoms, 147 k-points): 6 s (bands at 1 k-point) and 11 s (bands at 48 k-points) on 4 vCPUs (AMD EPYC).", "r²SCAN+rVV10 single point with band energies, 5 runs (6 atoms, 147 k-points): from 8 s (bands at 249 k-points) to 16 s (bands at 320 k-points) on 16 vCPUs (AMD EPYC), summing to 61 s.", "BoltzTraP2, band interpolation and Boltzmann transport (6 atoms, 4 bands, 745 irreducible k-points): 26 s on 4 vCPUs (AMD EPYC).", "Together these used 19 vCPU-minutes."]}}